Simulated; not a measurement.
{"material": "amorphous Sb₃₀Te₃₈Se₃₂", "nominal_atomic_percent": {"Sb": 30.0, "Se": 32.0, "Te": 38.0}, "how_its_cells_were_made": "A learned potential (a NEP) cooled 6 melts of about 100 atoms (starting temperature 1200 K) at 0.7 K/ps, under 0.3 GPa, and another, PET-MAD, annealed them. VASP, in r²SCAN+rVV10 without spin, then relaxed each glass's atoms and volume at 0 K. The melts were cooled under a load, which was chosen to bring six trial glasses near their measured densities. So fast a quench leaves more disorder than a real glass has, and the composition may really crystallise or unmix.", "remarks": ["Some of these results are doubtful; see the notes after them."], "cell": "Number 1 of 5. One cell's values scatter about the glass's.", "atoms_in_the_cell": {"Sb": 30, "Se": 32, "Te": 38}, "structure": {"method": "A learned potential's quench, last relaxed in r²SCAN+rVV10 by our DFT code.", "cubic_cell_side_angstrom": 14.911, "positions_angstrom": {"Sb": [[0.66, 9.53, 3.37], [13.69, 3.81, 6.31], [5.75, 14.53, 7.26], [11.84, 1.87, 9.27], [4.07, 3.46, 2.93], [8.16, 11.84, 9.98], [3.72, 3.09, 6.78], [12.94, 8.22, 6.78], [9.37, 12.61, 6.73], [7.22, 8.06, 11.07], [3.78, 6.54, 10.38], [14.61, 0.56, 12.22], [8.08, 0.82, 13.45], [12.71, 12.03, 5.12], [0.86, 2.72, 0.67], [3.22, 10.91, 14.13], [1.27, 14.37, 7.23], [1.21, 5.33, 3.62], [10.9, 8.94, 3.14], [7.49, 8.18, 2.19], [7.96, 3.41, 2.0], [7.67, 11.88, 0.62], [12.11, 4.2, 2.59], [14.42, 10.99, 13.91], [4.66, 1.65, 11.7], [10.59, 5.62, 8.7], [7.35, 4.42, 11.88], [13.15, 7.38, 11.61], [9.93, 6.3, 14.31], [10.06, 2.6, 5.78]], "Se": [[8.54, 3.29, 14.18], [12.18, 13.3, 7.63], [0.79, 7.92, 11.56], [2.93, 7.82, 3.11], [3.01, 1.5, 1.66], [2.35, 1.22, 5.62], [8.63, 10.33, 3.24], [14.28, 0.88, 9.7], [12.82, 1.46, 6.49], [5.73, 4.67, 1.38], [10.77, 2.05, 3.0], [9.53, 8.69, 0.4], [10.99, 9.7, 5.76], [1.82, 5.13, 1.06], [9.26, 3.45, 8.39], [7.91, 10.51, 12.19], [7.24, 1.42, 11.03], [11.4, 4.86, 5.5], [10.51, 13.37, 4.53], [12.9, 4.32, 9.18], [12.39, 9.37, 13.1], [5.56, 2.07, 8.31], [9.48, 5.56, 1.94], [5.74, 9.12, 0.43], [7.11, 6.68, 13.36], [9.91, 6.09, 11.13], [8.35, 0.04, 7.37], [14.48, 3.17, 3.61], [10.37, 14.36, 10.97], [2.68, 0.1, 9.21], [4.83, 4.03, 12.65], [4.72, 8.74, 11.44]], "Te": [[11.67, 12.36, 11.79], [5.89, 1.63, 4.34], [8.0, 14.31, 2.05], [1.42, 2.77, 12.75], [5.51, 13.15, 9.81], [1.84, 3.88, 8.78], [13.5, 11.93, 9.29], [10.47, 12.15, 14.54], [1.75, 13.24, 14.58], [4.81, 9.03, 4.42], [6.24, 5.66, 9.29], [3.75, 11.14, 8.89], [1.95, 13.75, 11.66], [10.98, 14.71, 0.6], [6.7, 11.52, 6.14], [11.19, 1.66, 12.11], [12.15, 9.46, 9.27], [1.1, 6.11, 7.33], [1.18, 9.11, 0.29], [5.62, 7.29, 6.44], [14.45, 14.27, 3.87], [12.81, 10.85, 2.35], [5.53, 13.95, 3.36], [2.99, 12.15, 6.37], [12.71, 3.68, 14.68], [8.32, 6.82, 5.6], [13.91, 7.12, 3.49], [13.01, 6.44, 14.46], [0.22, 9.89, 6.4], [7.7, 4.2, 4.97], [1.02, 10.53, 11.48], [4.7, 11.13, 1.71], [1.74, 12.68, 3.4], [6.22, 12.86, 13.21], [3.01, 8.04, 8.03], [7.47, 9.76, 8.2], [5.34, 0.47, 14.31], [13.65, 14.66, 1.08]]}}, "density": {"method": "The volume that VASP's r²SCAN+rVV10 gave after the learned potential's quench.", "known_error": "It was about 4% under the measured density in 32 chalcogenide glasses and films.", "g_per_cm3": 5.52}, "thermal_conductivity": {"method": "Calculated by the harmonic theory of Allen and Feldman, in r²SCAN+rVV10 without spin, by our plane-wave PAW DFT code. That relaxed the cell's atoms again at its volume, to 0.003 eV/Å, and found its force constants by perturbation theory, at 300 eV and Γ. They were interpolated to 4×4×4 wavevectors. The long-ranged forces of the Born charges are left out in this cell, and the levels there are smeared by 0.05 eV. A mode's diffusivity sums its couplings to the others by the heat flux, and we gave that sum's delta function a Gaussian's standard deviation of 0.29 meV, which is four spacings of the lower half of the modes. The modes have Bose–Einstein statistics, and the structure is frozen at every temperature. Anharmonicity, the long free paths of sound waves, any electrons' heat and a film's interfaces are left out.", "known_error": "It usually reads low, and it failed its check on changes. For about 35 chalcogenide glasses and films at room temperature, it gave a median of about 0.75 of the measured value, and 0.6 to 1.15 for eight in ten. Most bulk selenides read about 0.7, as did Ge₂Sb₂Te₅, the best-measured film, while one laboratory's films and two Te-rich glasses mostly read high. It followed the changes among bulk Ge–Ga–Se glasses, but among like tellurides it did worse than assuming none. Other temperatures are unchecked, and many such glasses soften or crystallise below 600 K.", "cautions": ["Some of these results are doubtful; see the notes after them."], "at_300_k_w_per_m_k": 0.165, "along_x_y_and_z_at_300_k_w_per_m_k": [0.162, 0.143, 0.19], "by_temperature_w_per_m_k": {"100 K": 0.154, "150 K": 0.161, "200 K": 0.163, "250 K": 0.164, "300 K": 0.165, "400 K": 0.166, "500 K": 0.166, "600 K": 0.166}, "notes_on_the_results": {"cautions": ["In this cell, some interpolated modes away from Γ are imaginary, and are left out.", "Its response to a field was very uneven, or off by over 10% by the program's estimate, so it was run again without the field."]}}, "notes_on_the_results": {"remarks": ["1 of the 6 melts ended with crystallites or stacked layers, and is left out."]}, "run_times": ["r²SCAN+rVV10 relaxation, perturbation theory with a field and Allen–Feldman sums in our DFT code (100 atoms): 2,932 s on 16 vCPUs (AMD EPYC).", "r²SCAN+rVV10 relaxation, perturbation theory and Allen–Feldman sums in our DFT code (100 atoms): 2,719 s on 16 vCPUs (AMD EPYC)."]}